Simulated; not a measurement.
{"formula": "CaPd6Bi", "space_group": "P4/mmm", "property": "relaxed structure and formation energy", "method": {"name": "r²SCAN", "program": "dft", "known_error": "On alloys and other crystals with few anions or none in our tests, it missed measured formation enthalpies by 0.05 eV per atom and volumes by 1.5% on average. Its competing phases and elements may have used any of our builds. Put on one zero, their energies agreed within 0.13 meV per atom in nine of ten, but about one magnetic run in fifty ended in another state."}, "notes": ["A learned potential took the relaxation's first steps, and DFT finished it. No distortion of lower symmetry was looked for, except any that an order of spins or orbitals brings, so the crystal may be unstable against one.", "The values with spin–orbit coupling rest on a further run, with no atom moved. All the others leave it out. In our tests on four compounds of Pb, formation energies lay 0.12 eV per atom below measured enthalpies on average without the coupling, and 0.03 below with it.", "The hull is built from a list of measured and predicted phases of these elements, in the same method. Most of those were relaxed by a learned potential and then loosely by DFT, which in a few left the potential's cell as it was.", "In our tests the cohesive energies of 22 transition metals missed by 0.4 eV per atom on average, and a compound carries its elements' errors in proportion.", "Without spin–orbit coupling, which lowers free atoms of Tl, Pb, Bi and Po, the cohesive energy is too high.", "The states at the Fermi level are averaged over about 0.1 eV.", "A label such as Pd1 counts that element's sites, in the structure's order.", "The formation energy is relative to fcc Ca, fcc Pd (ferromagnetic in r²SCAN, unlike the real metal; the moments lower that metal by about 10 meV per Pd atom) and rhombohedral Bi."], "structure": {"cell": {"a": 5.736, "c": 4.147}, "sites": [["Ca", "1a", 0, 0, 0], ["Pd", "2f", 0, 0.5, 0], ["Pd", "4k", 0.2516, 0.2516, 0.5], ["Bi", "1c", 0.5, 0.5, 0]], "relaxed_in": "r²SCAN", "before_relaxation": {"source": "a guess, made by putting other elements into another crystal's structure, and relaxing or resizing it with learned potentials", "space_group": "P4/mmm", "cell": {"a": 5.775, "c": 4.118}, "sites": [["Ca", "1a", 0, 0, 0], ["Pd", "2f", 0, 0.5, 0], ["Pd", "4k", 0.2515, 0.2515, 0.5], ["Bi", "1c", 0.5, 0.5, 0]]}}, "values": {"formation_energy_eV_per_atom": -0.402, "energy_above_hull_meV_per_atom": 16, "cohesive_energy_eV_per_atom": 4.02, "band_gap_eV": 0.0, "states_at_fermi_level_per_eV_per_atom": 0.25, "unenhanced_sommerfeld_coefficient_mJ_per_K2_per_mol_of_atoms": 0.59, "density_g_per_cm3": 10.8, "volume_Å3_per_atom": 17.05, "magnetic_order": "none", "formation_energy_with_spin_orbit_eV_per_atom": -0.367, "band_gap_with_spin_orbit_eV": 0.0, "states_at_fermi_level_with_spin_orbit_per_eV_per_atom": 0.28, "dimensions_of_bonding": 3, "is_polar": false, "nearest_neighbours_Å": {"Pd–Pd": 2.85, "Ca–Pd": 2.87, "Pd–Bi": 2.87}, "neighbours": {"Ca": "12 Pd (4 at 2.87 and 8 at 2.91 Å) [cuboctahedron]", "Pd1": "2 Ca at 2.87 Å, 2 Bi at 2.87 Å and 8 Pd at 2.90 Å [cuboctahedron]", "Pd2": "8 Pd (2 at 2.85, 2 at 2.89 and 4 at 2.90 Å), 2 Bi at 2.89 Å and 2 Ca at 2.91 Å [cuboctahedron]", "Bi": "12 Pd (4 at 2.87 and 8 at 2.89 Å) [cuboctahedron]"}, "lowest_mixture_of_other_formulas": [{"formula": "Pd3Bi", "space_group": "Pmma", "share_of_atoms": 0.5, "formation_energy_eV_per_atom": -0.239, "structure_is_from": "the Materials Project"}, {"formula": "CaPd3", "space_group": "R-3m", "share_of_atoms": 0.5, "formation_energy_eV_per_atom": -0.571, "structure_is_by_analogy": true}], "energy_above_that_mixture_meV_per_atom": 4}, "notes_on_the_results": {"notes": ["The crystal lies 16 meV per atom above another structure of this formula, one from our own calculations in space group Fm-3m. That structure has a formation energy of −0.417 eV per atom and 17.0 Å³ per atom, and is listed with 8 atoms in its primitive cell. On its own mesh of k-points, that structure's gap is zero in r²SCAN.", "The relaxed crystal is itself among the listed phases, one built by analogy with a form of MgPd₆Bi.", "No lower state came from starting with parallel spins."]}, "run_times": {"relaxation_and_ground_state": ["The learned potential PET-MAD, first guess at the structure, which DFT may not use (8 atoms): 11 s on 4 vCPUs (Intel Xeon).", "r²SCAN single point, 5 runs (8 atoms): from 8 s (216 k-points, light settings) to 14 s (648 k-points) on 4 vCPUs (AMD EPYC), summing to 57 s.", "r²SCAN relaxation (8 atoms, 300 k-points, 6 steps): 18 s on 4 vCPUs (AMD EPYC).", "r²SCAN single point with band energies (8 atoms, 320 k-points, bands at 163 k-points): 16 s on 4 vCPUs (AMD EPYC).", "r²SCAN single point with density of states (8 atoms, 175 k-points, 1,400-point k-mesh for the density of states): 14 s on 4 vCPUs (AMD EPYC).", "r²SCAN+SOC single point with density of states (8 atoms, 175 k-points, 1,400-point k-mesh for the density of states): 27 s on 16 vCPUs (AMD EPYC).", "Together these used 15 vCPU-minutes."]}}